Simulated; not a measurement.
{"formula": "Ba5ZrN4F2", "space_group": "Amm2", "property": "Seebeck coefficient against doping and temperature", "of": {"carriers": "electrons"}, "method": {"name": "Boltzmann equation at a constant relaxation time, on r²SCAN's bands with spin–orbit coupling", "program": "The DFT code and BoltzTraP2 26.3.1", "known_error": "In our only tests with gaps over 1 eV in r²SCAN, on three oxides and TiCoSb, whose gaps reach 2.2 eV, it fell short of all 14 measured coefficients, typically by a third."}, "notes": ["BoltzTraP2 interpolated the bands from 120 k-points that symmetry leaves distinct, and misses further points near the edges by about 1 meV.", "Each mass is that of one parabolic band with as many electrons and the same conductivity or Seebeck coefficient.", "The values without an axis are for grains of all orientations side by side.", "While one sign of carrier conducts, the coefficient depends on how the relaxation time changes with energy, and not on its length. The second set of values has scattering in proportion to the density of states, which in doped crystals missed measurements by more, nearly always falling short, and sometimes had the wrong sign.", "The highest power factor is sought among the dopings of 10¹⁷ to 10²¹ per cm³ that give the coefficient the carriers' own sign, and leave the Fermi level within 0.5 eV of the gap.", "Doping only moves the Fermi level in the static crystal's bands, which is crude at 10²¹ per cm³. Phonon drag and polarons are left out, and whether the crystal can be so doped or so heated isn't calculated.", "The remaining notes are on the crystal's structure and ground state.", "The gap in r²SCAN is typically 20 to 30% too narrow, by our tests."], "values": {"net_doping_per_cm3": [1e+18, 1e+19, 1e+20, 1e+21], "seebeck_coefficient_microvolt_per_K": {"300 K": [-443, -250, -92, -24], "600 K": [-536, -340, -159, -46], "900 K": [-590, -395, -207, -65]}, "seebeck_coefficient_with_scattering_by_density_of_states_microvolt_per_K": {"300 K": [-388, -199, -55, 1], "600 K": [-478, -283, -106, -6], "900 K": [-530, -333, -147, -15]}, "seebeck_coefficient_by_axis_microvolt_per_K": {"a": {"300 K": [-440, -247, -88, -11], "600 K": [-529, -332, -150, -21], "900 K": [-577, -381, -191, -34]}, "b": {"300 K": [-444, -251, -93, -25], "600 K": [-538, -342, -161, -47], "900 K": [-593, -398, -209, -66]}, "c": {"300 K": [-445, -252, -96, -37], "600 K": [-545, -348, -170, -69], "900 K": [-606, -413, -227, -95]}}, "conductivity_over_relaxation_time_1e18_per_ohm_m_s": {"300 K": [0.043, 0.43, 3.9, 25], "600 K": [0.039, 0.39, 3.6, 24], "900 K": [0.035, 0.35, 3.3, 23]}, "conductivity_over_relaxation_time_by_axis_1e18_per_ohm_m_s": {"a": {"300 K": [0.046, 0.46, 4.1, 20], "600 K": [0.04, 0.4, 3.7, 18], "900 K": [0.035, 0.34, 3.2, 17]}, "b": {"300 K": [0.061, 0.61, 5.6, 38], "600 K": [0.056, 0.56, 5.3, 37], "900 K": [0.051, 0.51, 4.9, 35]}, "c": {"300 K": [0.021, 0.21, 2.0, 17], "600 K": [0.02, 0.2, 1.9, 18], "900 K": [0.019, 0.19, 1.9, 17]}}, "undoped_seebeck_coefficient_microvolt_per_K": {"900 K": -326}, "undoped_seebeck_coefficient_with_scattering_by_density_of_states_microvolt_per_K": {"900 K": -675}, "undoped_seebeck_coefficient_by_axis_microvolt_per_K": {"a": {"900 K": -496}, "b": {"900 K": -357}, "c": {"900 K": -52}}, "undoped_conductivity_over_relaxation_time_1e18_per_ohm_m_s": {"900 K": 0.0028}, "undoped_conductivity_over_relaxation_time_by_axis_1e18_per_ohm_m_s": {"a": {"900 K": 0.0024}, "b": {"900 K": 0.004}, "c": {"900 K": 0.002}}, "undoped_carriers_of_each_sign_per_cm3": {"900 K": 5.8e+16}, "fermi_level_above_the_conduction_band_bottom_eV": {"300 K": [-0.07, 0.0, 0.1, 0.41], "600 K": [-0.19, -0.07, 0.08, 0.39], "900 K": [-0.35, -0.16, 0.04, 0.38]}, "conductivity_mass_in_electron_masses": {"300 K": [0.66, 0.66, 0.72, 1.1], "600 K": [0.72, 0.73, 0.78, 1.2], "900 K": [0.8, 0.81, 0.85, 1.2]}, "seebeck_mass_in_electron_masses": {"300 K": [0.67, 0.68, 0.7, 0.79], "600 K": [0.7, 0.7, 0.71, 0.77], "900 K": [0.72, 0.72, 0.73, 0.74]}, "highest_power_factor_over_relaxation_time_1e10_W_per_m_K2_s": {"300 K": 3.5, "600 K": 9.2, "900 K": 15}, "doping_at_that_power_factor_per_cm3": {"300 K": 5e+19, "600 K": 1e+20, "900 K": 2e+20}, "seebeck_coefficient_at_that_power_factor_microvolt_per_K": {"300 K": -134, "600 K": -141, "900 K": -149}, "gap_of_these_bands_eV": 1.28}, "structure": {"cell": {"a": 7.802, "b": 10.595, "c": 6.431}, "sites": [["Ba", "2a", 0, 0, 0], ["Ba", "8f", 0.2785, 0.1802, 0.4903], ["Zr", "2b", 0.5, 0, 0.0132], ["N", "4c", 0.2805, 0, 0.2041], ["N", "4e", 0.5, 0.1608, 0.8215], ["F", "4d", 0, 0.2116, 0.7641]], "relaxed_in": "r²SCAN", "starting_structure": "a calculated one from the Alexandria database"}, "ground_state": {"method": "r²SCAN", "program": "dft", "energy_above_hull_meV_per_atom": 35, "magnetic_order": "none"}, "notes_on_the_results": {"notes": ["The bands have a gap of 1.28 eV, against a gap of 1.29 eV without spin–orbit coupling.", "Within 0.3 eV of their bottom, the conduction bands have minima at Γ (one valley).", "The undoped values hang on the gap, and the coefficient above all on the assumption that electrons and holes have the same relaxation time. At 900 K they hold only for a perfect crystal, since a real one's defects can outnumber so few carriers. At 300 and 600 K the gap is too wide for the sums to give them."]}, "run_times": {"this_property": ["r²SCAN+SOC single point with band energies, 3 runs (12 atoms, 45 k-points): from 23 s (bands at 34 k-points) to 53 s (bands at 79 k-points) on 16 vCPUs (Intel Xeon), summing to 1.7 min.", "BoltzTraP2, band interpolation and Boltzmann transport (12 atoms, 16 bands, 120 irreducible k-points): 4 s on 4 vCPUs (AMD EPYC).", "BoltzTraP2, band interpolation and search for valleys (12 atoms, 16 bands, 120 irreducible k-points): 2 s on 4 vCPUs (AMD EPYC).", "Together these used 28 vCPU-minutes."]}}